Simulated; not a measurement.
{"formula": "DyPSe3S", "space_group": "P-1", "property": "point defect", "of": {"defect": "Se vacancy", "site": ["Se", "2i", 0.0737, 0.0423, 0.7344]}, "method": {"name": "HSE06 supercell at one k-point, with the atoms held where r²SCAN+rVV10 left them after a search in PBEsol, and corrected for its size", "program": "VASP 6.6.1, with our DFT code for the band gap and the permittivities, and pydefect 0.10.1 for the correction", "known_error": "Seven anion vacancies' levels were 0.5 eV from measured ones on average."}, "notes": ["The remaining notes are on the crystal's structure and ground state.", "Dy is calculated as trivalent, with its 4f electrons held in the core, so their moment and levels are left out. Its PAW file is pslibrary's, regenerated with an added f projector that was set by agreement with VASP.", "The gap in r²SCAN+rVV10 is typically 20 to 30% too narrow, by our tests."], "caution": "Some of these results are doubtful; see the notes after them.", "structure": {"cell": {"a": 6.641, "b": 6.8, "c": 7.163, "alpha": 84.93, "beta": 88.43, "gamma": 80.18}, "sites": [["Dy", "2i", 0.2116, 0.1968, 0.0656], ["P", "2i", 0.3076, 0.7705, 0.7989], ["Se", "2i", 0.0737, 0.0423, 0.7344], ["Se", "2i", 0.1222, 0.5321, 0.7683], ["Se", "2i", 0.4267, 0.2612, 0.3841], ["S", "2i", 0.3951, 0.7777, 0.073]], "relaxed_in": "r²SCAN+rVV10", "starting_structure": "a calculated one from the Open Quantum Materials Database"}, "values": {"host_band_gap_eV": 2.12, "stable_charges": [2, 1, 0], "further_charges_may_be_stable": true, "transition_levels": [{"charges": "+2/+1", "above_valence_band_eV": 0.14, "below_conduction_band_eV": 1.99}, {"charges": "+1/0", "above_valence_band_eV": 0.47, "below_conduction_band_eV": 1.65}]}, "ground_state": {"method": "r²SCAN+rVV10", "program": "our DFT code", "energy_above_hull_meV_per_atom": 12, "magnetic_order_without_4f_moments": "none"}, "notes_on_the_results": {"notes": ["Charges from +2 to 0 were calculated, in a supercell of 48 atoms whose images lie 11.0 Å apart. There, at one mean-value k-point, away from Γ, VASP relaxed seven defect structures with PBEsol, and then, with r²SCAN+rVV10, the best at each charge that the defect held. A relaxation stops, often at its first step in the second functional, once it is predicted to gain under 4 meV more in the first or 8 meV in the second, and that gain is counted. One that runs out of steps may have up to 50 meV left. The size correction (after Kumagai and Oba) uses a static permittivity of 5.5 to 10.9 by axis. Of three sites it is on the one that is lowest at a charge of +2, by 0.03 and 0.28 eV in PBEsol. Its other charges were started only there, and on another site its levels may differ.", "VASP then ran HSE06 on three of the defect's structures and on the perfect cell, with the atoms held. Those are the states that were stable in r²SCAN or might become so, and the hybrid hasn't tested any other charge. The valence-band top is the perfect cell's highest level, moved by r²SCAN's step from its k-point to the true top, and the gap of 2.1 eV is HSE06's by our DFT code. The 4f electrons of Dy are held in the core, so any band edge, level or trapping that they would bring is left out.", "As the Fermi level rises through the gap, the defect's charge goes from +2 to +1, then 0. (+2/+1) lies 0.14 eV above the valence-band top and 1.99 eV below the conduction-band bottom. (+1/0) lies 0.47 eV above the valence-band top and 1.65 eV below the conduction-band bottom. No negative state was found to be stable in the gap.", "Counting from the valence-band top, the study from r²SCAN+rVV10's energies, in the same gap, has (+2/+1) at 0.08 eV; (+1/0) at 0.48 eV.", "At a charge of +2, its nearest P (at first 2.23 Å away) moves about 0.5 Å outwards. At a charge of +1, with one unpaired electron and 83% of the atoms' spin on two Se, its nearest P (at first 2.23 Å away) moves about 0.4 Å inwards. At a charge of 0, its nearest P (at first 2.23 Å away) moves about 0.3 Å inwards.", "No run was made at a negative charge, since the search stops where PBEsol shows no level of the defect's own for more electrons, so such a state isn't ruled out. That near the valence-band top, and at so high a charge, (+2/+1) may not lie in the gap at all, given the error of the correction for the cell's size.", "In the study in r²SCAN, the last hole at a charge of +2 is bound hardly more deeply, if at all, than one that traps itself in the perfect crystal, which gains 0.25 eV with its self-interaction avoided. So it may belong or pass to the host, and that charge may not be stable."]}, "run_times": {"this_property": ["Our DFT code, r²SCAN single point (12 atoms, 36 k-points): 14 s on 4 vCPUs (Intel Xeon).", "Our DFT code, r²SCAN single point (12 atoms, 140 k-points): 19 s on 16 vCPUs (Intel Xeon).", "Our DFT code, r²SCAN single point with band energies, 2 runs (12 atoms, 36 k-points): 10 s (bands at 66 k-points) and 12 s (bands at 126 k-points) on 16 vCPUs (AMD EPYC).", "Our DFT code, r²SCAN single point with band energies, 2 runs (12 atoms): 24 s (36 k-points, bands at 15 k-points) and 33 s (60 k-points, bands at 4 k-points) on 4 vCPUs (Intel Xeon).", "Our DFT code, HSE06 single point with band energies (12 atoms, 36 k-points, bands at 5 k-points): 3.9 min on 16 vCPUs (AMD EPYC).", "Our DFT code, r²SCAN DFPT Γ-point phonons, permittivity and Born charges with their ground state (12 atoms, 48 k-points, 576-point k-mesh for the field's response in a reduced basis): 11 min on 16 vCPUs (AMD EPYC).", "pydefect, finite-size charge corrections, 10 runs: 2 s each on 4 vCPUs (Intel Xeon), summing to 20 s.", "Its runs, timed or not, include those on the perfect crystal, and the semilocal search for the defect's structures."]}}